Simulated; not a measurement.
{"formula": "Hg2BrF", "space_group": "Cm", "property": "effective masses", "method": {"name": "r²SCAN+rVV10 without spin–orbit coupling or phonons, as the bare bands' conductivity masses, averaged over each edge's carriers at 300 K", "program": "The DFT code and BoltzTraP2 26.3.1", "known_error": "In our tests against HSE06 with spin–orbit coupling, r²SCAN's mean masses were 8% off for the electrons of 12 semiconductors and 13% off for the holes of nine, which were mostly too light."}, "notes": ["The layers lie in the ab plane.", "A carrier's mass is the harmonic mean over directions.", "The distance to the next band is the least at one k-point, among the states within 0.1 eV of the edge.", "Coordinates of k are in the reciprocal axes of the conventional cell.", "The remaining notes are on the crystal's structure and ground state.", "The gap of a halide in r²SCAN+rVV10 is typically 25 to 35% too narrow, by our tests."], "caution": "The crystal's structure or ground state is in some doubt; see the notes after the results.", "structure": {"cell": {"a": 11.509, "b": 4.071, "c": 4.58, "beta": 104.28}, "sites": [["Hg", "2a", 0, 0, 0], ["Hg", "2a", 0.229, 0, 0.1576], ["Br", "2a", 0.4481, 0, 0.4784], ["F", "2a", 0.8079, 0, 0.915]], "relaxed_in": "r²SCAN+rVV10", "starting_structure": "a calculated one from the Alexandria database"}, "values": {"electron_mass_mₑ": 0.58, "electron_masses_by_direction_mₑ": {"at 4° from the normal to the bc plane": 0.35, "along b": 0.86, "at 4° from c": 0.87}, "electron_mass_within_layers_mₑ": 0.5, "electron_density_of_states_mass_mₑ": 0.64, "effective_density_of_conduction_states_at_300_K_per_cm3": 1.3e+19, "conduction_bottom_at": "zone-boundary point k = (1, 0, 0)", "distance_to_the_next_conduction_band_eV": 3.95, "hole_mass_mₑ": 1.0, "hole_masses_by_direction_mₑ": {"at 21° from the normal to the ab plane": 0.57, "along b": 1.2, "along [10−1]": 2.4}, "hole_mass_within_layers_mₑ": 1.4, "hole_density_of_states_mass_mₑ": 1.1, "effective_density_of_valence_states_at_300_K_per_cm3": 3e+19, "valence_top_at": "zone-boundary point k = (0, 0, 0.5)", "distance_to_the_next_valence_band_eV": 0.8}, "ground_state": {"method": "r²SCAN+rVV10", "program": "dft", "energy_above_hull_meV_per_atom": 74, "magnetic_order": "none"}, "notes_on_the_results": {"notes": ["The remaining notes are on the crystal's structure and ground state.", "Another structure of this formula, one from Alexandria in space group Cm too but with its atoms arranged differently, lies 15 meV per atom below the crystal."]}, "run_times": {"this_property": ["r²SCAN+rVV10 single point with band energies, 5 runs (4 atoms, 100 k-points): from 16 s (bands at 138 k-points) to 33 s (bands at 320 k-points) on 4 vCPUs (Intel Xeon), summing to 2.2 min.", "BoltzTraP2, band interpolation and Boltzmann transport (4 atoms, 2 bands, 655 irreducible k-points): 11 s on 4 vCPUs (AMD EPYC).", "Together these used 9.7 vCPU-minutes."]}}